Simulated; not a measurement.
{"material": "amorphous Ga₀.₉Sr₀.₁O₁.₄₅ on GaN", "family": "amorphous insulators on GaN and silicon carbide", "design": {"channel": "GaN", "host": "Ga", "guest": "Sr", "share": 0.1, "nitrogen": 0}, "what": "one periodic stack of amorphous Ga₀.₉Sr₀.₁O₁.₄₅ and GaN(0001), with two interfaces", "formula": "Ga166Sr5H18N120O83", "method": "Quenched from the melt with the learned potential PET-MAD, and partly relaxed in r²SCAN with the channel's inner planes held. The barriers use this stack's line-up, HSE06 edges for the channel, and dielectric-dependent PBE0 edges for the vibrating glass. The channel is two mirrored halves, whose backs are capped with hydrogen and face each other across a gap.", "check_against_measurements": {"summary": "Barriers for holes were compared with 18 photoemission values from three groups, mostly of simple oxides on GaN. A change of insulator within one group's values was 0.63 eV off, against 1.03 eV for predicting no change, but among the metal oxides alone it was hardly better than predicting no change. Barriers for electrons failed the same check (1.6 eV off, no better than no change), and oxynitrides, the interface's own dipole and the other properties are unchecked.", "properties": {"barrier for holes": {"bar": "missed, with an error in a change of 0.63 eV, where 0.5 was allowed and predicting no change gives 1.03", "least_change_taken_as_resolved": "0.65 eV"}}, "failed": {"barrier for electrons": "an error in a change of 1.63 eV, against a bar of 0.50 and 1.60 for predicting no change"}}, "known_limit": "Against 12 measured cases on GaN and SiC, ten of this method's conduction edges were within about 0.8 eV, as often high as low. MgO's was about 3 eV too low, and that of an oxide of Al and Ti 1.5 eV too high. So a change in the barrier for electrons between insulators was no better than predicting none.", "caveats": ["By our own rule, a cell is partly crystallised if its cations' strongest Bragg peak is over half a perfect crystal's. Glassy ones have 0.15 to 0.4 of it, and some lie between.", "The hybrid's gaps of these glasses can miss those of real films by about 2 eV either way. Silica's is 9.9 eV against a measured 8.9 (Afanas'ev and Stesmans, 2000), and MgO's barriers on GaN are 2.3 eV for holes and 0.1 for electrons, against a measured 1.2 and 2.8 (Supardan and colleagues, 2019)."], "against_photoemission": "This very pair wasn't compared. In the check's Ga₂O₃ on GaN, the insulator's conduction edge over the channel's valence edge is 0.38 eV below one group's measured value, and the barrier for holes is within 0.1 eV of one group's measured value. This design may miss by another amount.", "quench_ps": 13.8, "partly_crystallised": false, "strongest_bragg_peak_of_the_cations": 0.326, "barriers_ev": {"electrons": 0.489, "holes": 1.243}, "r2scan_gap_at_one_k_point_ev": 2.4, "largest_force_left_ev_angstrom": 0.073, "structure_from_learned_potential": {"lattice_angstrom": [[9.567, 5.524, 0.0], [-9.567, 5.524, 0.0], [0.0, 0.0, 46.979]], "sites_fractional": [["Ga", 0.0013, 0.4985, 0.5989], ["Ga", 0.1689, 0.8329, 0.5957], ["Ga", 0.0059, 0.0019, 0.5972], ["Ga", 0.1701, 0.3326, 0.5951], ["Ga", 0.3389, 0.6643, 0.5943], ["Ga", 0.3406, 0.168, 0.5977], ["Ga", 0.5072, 0.4945, 0.5959], ["Ga", 0.666, 0.8301, 0.5976], ["Ga", 0.4994, 0.9948, 0.5968], ["Ga", 0.669, 0.3267, 0.5954], ["Ga", 0.8372, 0.677, 0.6006], ["Ga", 0.8368, 0.1664, 0.5972], ["N", 0.168, 0.6635, 0.5841], ["N", 0.3351, 0.9994, 0.5831], ["N", 0.1733, 0.1672, 0.5833], ["N", 0.339, 0.4958, 0.5825], ["N", 0.5035, 0.8324, 0.5823], ["N", 0.5052, 0.33, 0.5822], ["N", 0.6693, 0.6654, 0.584], ["N", 0.8358, 0.9982, 0.5846], ["N", 0.6687, 0.1589, 0.5828], ["N", 0.836, 0.5046, 0.5858], ["N", 0.0028, 0.8345, 0.5834], ["N", 0.0029, 0.3351, 0.5833], ["Ga", 0.1661, 0.6658, 0.5421], ["Ga", 0.3338, 0.0003, 0.5419], ["Ga", 0.1678, 0.1663, 0.5419], ["Ga", 0.3342, 0.4991, 0.5413], ["Ga", 0.5011, 0.834, 0.5414], ["Ga", 0.5001, 0.3325, 0.5414], ["Ga", 0.6676, 0.6667, 0.5424], ["Ga", 0.8336, 0.9997, 0.5425], ["Ga", 0.6668, 0.165, 0.5417], ["Ga", 0.8341, 0.5019, 0.5431], ["Ga", 0.9996, 0.8332, 0.5421], ["Ga", 0.0001, 0.334, 0.5419], ["N", 0.0, 0.5, 0.5283], ["N", 0.1667, 0.8333, 0.5283], ["N", 0.0, 0.0, 0.5283], ["N", 0.1667, 0.3333, 0.5283], ["N", 0.3333, 0.6667, 0.5283], ["N", 0.3333, 0.1667, 0.5283], ["N", 0.5, 0.5, 0.5283], ["N", 0.6667, 0.8333, 0.5283], ["N", 0.5, 0.0, 0.5283], ["N", 0.6667, 0.3333, 0.5283], ["N", 0.8333, 0.6667, 0.5283], ["N", 0.8333, 0.1667, 0.5283], ["Ga", 0.0, 0.5, 0.4867], ["Ga", 0.1667, 0.8333, 0.4867], ["Ga", 0.0, 0.0, 0.4867], ["Ga", 0.1667, 0.3333, 0.4867], ["Ga", 0.3333, 0.6667, 0.4867], ["Ga", 0.3333, 0.1667, 0.4867], ["Ga", 0.5, 0.5, 0.4867], ["Ga", 0.6667, 0.8333, 0.4867], ["Ga", 0.5, 0.0, 0.4867], ["Ga", 0.6667, 0.3333, 0.4867], ["Ga", 0.8333, 0.6667, 0.4867], ["Ga", 0.8333, 0.1667, 0.4867], ["N", 0.1667, 0.6667, 0.473], ["N", 0.3333, 1.0, 0.473], ["N", 0.1667, 0.1667, 0.473], ["N", 0.3333, 0.5, 0.473], ["N", 0.5, 0.8333, 0.473], ["N", 0.5, 0.3333, 0.473], ["N", 0.6667, 0.6667, 0.473], ["N", 0.8333, 1.0, 0.473], ["N", 0.6667, 0.1667, 0.473], ["N", 0.8333, 0.5, 0.473], ["N", 0.0, 0.8333, 0.473], ["N", 1.0, 0.3333, 0.473], ["Ga", 0.1667, 0.6667, 0.4314], ["Ga", 0.3333, 1.0, 0.4314], ["Ga", 0.1667, 0.1667, 0.4314], ["Ga", 0.3333, 0.5, 0.4314], ["Ga", 0.5, 0.8333, 0.4314], ["Ga", 0.5, 0.3333, 0.4314], ["Ga", 0.6667, 0.6667, 0.4314], ["Ga", 0.8333, 1.0, 0.4314], ["Ga", 0.6667, 0.1667, 0.4314], ["Ga", 0.8333, 0.5, 0.4314], ["Ga", 0.0, 0.8333, 0.4314], ["Ga", 1.0, 0.3333, 0.4314], ["N", 0.0, 0.5, 0.4178], ["N", 0.1667, 0.8333, 0.4178], ["N", 0.0, 0.0, 0.4178], ["N", 0.1667, 0.3333, 0.4178], ["N", 0.3333, 0.6667, 0.4178], ["N", 0.3333, 0.1667, 0.4178], ["N", 0.5, 0.5, 0.4178], ["N", 0.6667, 0.8333, 0.4178], ["N", 0.5, 0.0, 0.4178], ["N", 0.6667, 0.3333, 0.4178], ["N", 0.8333, 0.6667, 0.4178], ["N", 0.8333, 0.1667, 0.4178], ["Ga", 0.0, 0.5, 0.3761], ["Ga", 0.1667, 0.8333, 0.3761], ["Ga", 0.0, 0.0, 0.3761], ["Ga", 0.1667, 0.3333, 0.3761], ["Ga", 0.3333, 0.6667, 0.3761], ["Ga", 0.3333, 0.1667, 0.3761], ["Ga", 0.5, 0.5, 0.3761], ["Ga", 0.6667, 0.8333, 0.3761], ["Ga", 0.5, 0.0, 0.3761], ["Ga", 0.6667, 0.3333, 0.3761], ["Ga", 0.8333, 0.6667, 0.3761], ["Ga", 0.8333, 0.1667, 0.3761], ["N", 0.1667, 0.6667, 0.3625], ["N", 0.3333, 1.0, 0.3625], ["N", 0.1667, 0.1667, 0.3625], ["N", 0.3333, 0.5, 0.3625], ["N", 0.5, 0.8333, 0.3625], ["N", 0.5, 0.3333, 0.3625], ["N", 0.6667, 0.6667, 0.3625], ["N", 0.8333, 1.0, 0.3625], ["N", 0.6667, 0.1667, 0.3625], ["N", 0.8333, 0.5, 0.3625], ["N", 0.0, 0.8333, 0.3625], ["N", 1.0, 0.3333, 0.3625], ["H", 0.3333, 1.0, 0.3408], ["H", 0.1667, 0.1667, 0.3408], ["H", 0.3333, 0.5, 0.3408], ["H", 0.5, 0.8333, 0.3408], ["H", 0.6667, 0.6667, 0.3408], ["H", 0.6667, 0.1667, 0.3408], ["H", 0.8333, 0.5, 0.3408], ["H", 0.0, 0.8333, 0.3408], ["H", 1.0, 0.3333, 0.3408], ["Ga", 0.9944, 0.4948, 0.9997], ["Ga", 0.1681, 0.8338, 0.0014], ["Ga", 0.9996, 0.0012, 0.0012], ["Ga", 0.1685, 0.336, 0.0026], ["Ga", 0.333, 0.668, 0.0027], ["Ga", 0.3251, 0.1627, 0.9976], ["Ga", 0.4982, 0.5001, 0.0002], ["Ga", 0.666, 0.832, 0.9999], ["Ga", 0.4987, 0.002, 0.9972], ["Ga", 0.6665, 0.3382, 0.9975], ["Ga", 0.8371, 0.6674, 0.0009], ["Ga", 0.8325, 0.167, 0.0005], ["N", 0.1615, 0.6627, 0.0138], ["N", 0.3343, 0.0018, 0.0133], ["N", 0.1651, 0.1672, 0.0142], ["N", 0.3347, 0.5026, 0.0152], ["N", 0.502, 0.8375, 0.0132], ["N", 0.4953, 0.3304, 0.012], ["N", 0.6681, 0.6664, 0.0132], ["N", 0.8304, 0.9986, 0.0139], ["N", 0.6645, 0.1688, 0.0117], ["N", 0.8312, 0.4985, 0.0141], ["N", 0.0019, 0.8354, 0.0142], ["N", 0.9987, 0.3322, 0.0144], ["Ga", 0.1652, 0.6656, 0.0554], ["Ga", 0.3343, 0.0011, 0.0547], ["Ga", 0.1673, 0.1665, 0.0555], ["Ga", 0.334, 0.5003, 0.0561], ["Ga", 0.5011, 0.8352, 0.055], ["Ga", 0.4994, 0.3324, 0.0541], ["Ga", 0.6669, 0.6666, 0.055], ["Ga", 0.833, 0.9999, 0.0553], ["Ga", 0.6658, 0.1671, 0.0541], ["Ga", 0.8327, 0.4991, 0.0552], ["Ga", 0.0003, 0.8335, 0.0555], ["Ga", 0.9996, 0.3333, 0.0556], ["N", 0.0, 0.5, 0.0689], ["N", 0.1667, 0.8333, 0.0689], ["N", 0.0, 0.0, 0.0689], ["N", 0.1667, 0.3333, 0.0689], ["N", 0.3333, 0.6667, 0.0689], ["N", 0.3333, 0.1667, 0.0689], ["N", 0.5, 0.5, 0.0689], ["N", 0.6667, 0.8333, 0.0689], ["N", 0.5, 0.0, 0.0689], ["N", 0.6667, 0.3333, 0.0689], ["N", 0.8333, 0.6667, 0.0689], ["N", 0.8333, 0.1667, 0.0689], ["Ga", 0.0, 0.5, 0.1106], ["Ga", 0.1667, 0.8333, 0.1106], ["Ga", 0.0, 0.0, 0.1106], ["Ga", 0.1667, 0.3333, 0.1106], ["Ga", 0.3333, 0.6667, 0.1106], ["Ga", 0.3333, 0.1667, 0.1106], ["Ga", 0.5, 0.5, 0.1106], ["Ga", 0.6667, 0.8333, 0.1106], ["Ga", 0.5, 0.0, 0.1106], ["Ga", 0.6667, 0.3333, 0.1106], ["Ga", 0.8333, 0.6667, 0.1106], ["Ga", 0.8333, 0.1667, 0.1106], ["N", 0.1667, 0.6667, 0.1242], ["N", 0.3333, 1.0, 0.1242], ["N", 0.1667, 0.1667, 0.1242], ["N", 0.3333, 0.5, 0.1242], ["N", 0.5, 0.8333, 0.1242], ["N", 0.5, 0.3333, 0.1242], ["N", 0.6667, 0.6667, 0.1242], ["N", 0.8333, 1.0, 0.1242], ["N", 0.6667, 0.1667, 0.1242], ["N", 0.8333, 0.5, 0.1242], ["N", 0.0, 0.8333, 0.1242], ["N", 1.0, 0.3333, 0.1242], ["Ga", 0.1667, 0.6667, 0.1659], ["Ga", 0.3333, 1.0, 0.1659], ["Ga", 0.1667, 0.1667, 0.1659], ["Ga", 0.3333, 0.5, 0.1659], ["Ga", 0.5, 0.8333, 0.1659], ["Ga", 0.5, 0.3333, 0.1659], ["Ga", 0.6667, 0.6667, 0.1659], ["Ga", 0.8333, 1.0, 0.1659], ["Ga", 0.6667, 0.1667, 0.1659], ["Ga", 0.8333, 0.5, 0.1659], ["Ga", 0.0, 0.8333, 0.1659], ["Ga", 1.0, 0.3333, 0.1659], ["N", 0.0, 0.5, 0.1795], ["N", 0.1667, 0.8333, 0.1795], ["N", 0.0, 0.0, 0.1795], ["N", 0.1667, 0.3333, 0.1795], ["N", 0.3333, 0.6667, 0.1795], ["N", 0.3333, 0.1667, 0.1795], ["N", 0.5, 0.5, 0.1795], ["N", 0.6667, 0.8333, 0.1795], ["N", 0.5, 0.0, 0.1795], ["N", 0.6667, 0.3333, 0.1795], ["N", 0.8333, 0.6667, 0.1795], ["N", 0.8333, 0.1667, 0.1795], ["Ga", 0.0, 0.5, 0.2211], ["Ga", 0.1667, 0.8333, 0.2211], ["Ga", 0.0, 0.0, 0.2211], ["Ga", 0.1667, 0.3333, 0.2211], ["Ga", 0.3333, 0.6667, 0.2211], ["Ga", 0.3333, 0.1667, 0.2211], ["Ga", 0.5, 0.5, 0.2211], ["Ga", 0.6667, 0.8333, 0.2211], ["Ga", 0.5, 0.0, 0.2211], ["Ga", 0.6667, 0.3333, 0.2211], ["Ga", 0.8333, 0.6667, 0.2211], ["Ga", 0.8333, 0.1667, 0.2211], ["N", 0.1667, 0.6667, 0.2348], ["N", 0.3333, 1.0, 0.2348], ["N", 0.1667, 0.1667, 0.2348], ["N", 0.3333, 0.5, 0.2348], ["N", 0.5, 0.8333, 0.2348], ["N", 0.5, 0.3333, 0.2348], ["N", 0.6667, 0.6667, 0.2348], ["N", 0.8333, 1.0, 0.2348], ["N", 0.6667, 0.1667, 0.2348], ["N", 0.8333, 0.5, 0.2348], ["N", 0.0, 0.8333, 0.2348], ["N", 1.0, 0.3333, 0.2348], ["H", 0.3333, 1.0, 0.2565], ["H", 0.1667, 0.1667, 0.2565], ["H", 0.3333, 0.5, 0.2565], ["H", 0.5, 0.8333, 0.2565], ["H", 0.6667, 0.6667, 0.2565], ["H", 0.6667, 0.1667, 0.2565], ["H", 0.8333, 0.5, 0.2565], ["H", 0.0, 0.8333, 0.2565], ["H", 1.0, 0.3333, 0.2565], ["O", 0.103, 0.7108, 0.758], ["O", 0.9879, 0.6403, 0.9186], ["O", 0.3363, 0.5324, 0.7864], ["O", 0.8438, 0.33, 0.8415], ["O", 0.2762, 0.7264, 0.6766], ["O", 0.9961, 0.7114, 0.6795], ["O", 0.3, 0.7706, 0.908], ["Ga", 0.3486, 0.4835, 0.6473], ["Ga", 0.7453, 0.2948, 0.8738], ["O", 0.5561, 0.2149, 0.8581], ["Ga", 0.7445, 0.5756, 0.8803], ["O", 0.479, 0.9943, 0.9576], ["Ga", 0.011, 0.3255, 0.9436], ["O", 0.5715, 0.9586, 0.8359], ["O", 0.0171, 0.2021, 0.6902], ["O", 0.8702, 0.2004, 0.6361], ["Ga", 0.1799, 0.5261, 0.8052], ["O", 0.0138, 0.1419, 0.8591], ["O", 0.4504, 0.6037, 0.9143], ["Ga", 0.442, 0.6262, 0.7557], ["Ga", 0.265, 0.5947, 0.7044], ["Ga", 0.539, 0.3251, 0.657], ["Ga", 0.7375, 0.794, 0.6638], ["Ga", 0.7061, 0.6269, 0.8168], ["O", 0.3887, 0.5586, 0.6827], ["Sr", 0.7786, 0.2546, 0.7888], ["O", 0.3174, 0.4435, 0.7301], ["Ga", 0.6196, 0.0604, 0.6995], ["O", 0.1366, 0.9596, 0.7874], ["O", 0.8008, 0.2088, 0.8991], ["O", 0.3802, 0.1697, 0.6361], ["O", 0.2111, 0.9928, 0.679], ["O", 0.6665, 0.6353, 0.6869], ["O", 0.9903, 0.497, 0.6396], ["Ga", 0.9352, 0.5207, 0.8336], ["Ga", 0.8337, 0.496, 0.9401], ["Ga", 0.308, 0.5234, 0.9436], ["Ga", 0.1864, 0.7674, 0.8413], ["Ga", 0.0337, 0.8856, 0.6597], ["O", 0.0707, 0.4956, 0.7089], ["O", 0.2868, 0.7049, 0.8195], ["O", 0.6693, 0.3656, 0.9585], ["Ga", 0.9089, 0.1371, 0.8892], ["O", 0.0249, 0.1828, 0.9219], ["O", 0.8696, 0.3689, 0.7445], ["Ga", 0.3129, 0.1008, 0.7765], ["Ga", 0.6116, 0.6685, 0.9387], ["O", 0.7546, 0.5144, 0.8391], ["Ga", 0.7225, 0.9577, 0.7551], ["O", 0.0615, 0.9368, 0.9147], ["O", 0.1782, 0.3596, 0.9635], ["O", 0.1788, 0.3377, 0.6353], ["O", 0.7291, 0.426, 0.6736], ["Ga", 0.8875, 0.8514, 0.8958], ["Ga", 0.9808, 0.5547, 0.7386], ["Ga", 0.0271, 0.7692, 0.7856], ["O", 0.0845, 0.6024, 0.8635], ["O", 0.3637, 0.704, 0.7337], ["O", 0.9943, 0.9945, 0.9618], ["O", 0.6525, 0.0557, 0.7385], ["Ga", 0.0235, 0.796, 0.9412], ["O", 0.3343, 0.6794, 0.9633], ["O", 0.267, 0.2426, 0.7762], ["O", 0.5663, 0.8078, 0.7739], ["Ga", 0.7707, 0.7049, 0.7463], ["O", 0.5799, 0.5938, 0.741], ["Ga", 0.1789, 0.3029, 0.8529], ["O", 0.4519, 0.9416, 0.6348], ["O", 0.2959, 0.1446, 0.959], ["O", 0.7452, 0.6796, 0.9147], ["Ga", 0.9387, 0.2952, 0.7166], ["O", 0.6547, 0.2779, 0.633], ["Ga", 0.0178, 0.1838, 0.652], ["O", 0.6864, 0.837, 0.9595], ["O", 0.8467, 0.6109, 0.7282], ["Ga", 0.3492, 0.0054, 0.6548], ["Ga", 0.8135, 0.3267, 0.656], ["Ga", 0.5173, 0.3498, 0.843], ["O", 0.9549, 0.4467, 0.961], ["O", 0.8661, 0.7504, 0.8651], ["O", 0.2869, 0.4713, 0.8686], ["O", 0.0233, 0.718, 0.8225], ["O", 0.642, 0.7401, 0.8302], ["O", 0.0003, 0.4831, 0.7991], ["Ga", 0.3916, 0.4349, 0.8938], ["Ga", 0.3331, 0.1211, 0.707], ["O", 0.8525, 0.1612, 0.9613], ["Ga", 0.1924, 0.2706, 0.742], ["O", 0.0336, 0.0367, 0.636], ["O", 0.3196, 0.2668, 0.8366], ["O", 0.4826, 0.5271, 0.9619], ["O", 0.6356, 0.8196, 0.6364], ["Ga", 0.4646, 0.0454, 0.8359], ["O", 0.8378, 0.8982, 0.7394], ["O", 0.9969, 0.197, 0.7434], ["O", 0.4519, 0.1002, 0.7993], ["O", 0.178, 0.8291, 0.9618], ["O", 0.3115, 0.2614, 0.909], ["O", 0.1511, 0.3469, 0.816], ["O", 0.159, 0.8324, 0.6353], ["O", 0.5382, 0.4506, 0.8086], ["O", 0.8666, 0.6654, 0.9622], ["Ga", 0.3342, 0.8294, 0.9446], ["O", 0.8035, 0.9547, 0.9054], ["O", 0.4783, 0.0941, 0.686], ["O", 0.592, 0.8917, 0.6856], ["O", 0.5489, 0.4729, 0.8732], ["O", 0.3122, 0.9289, 0.8564], ["O", 0.4424, 0.3199, 0.6917], ["O", 0.9049, 0.9093, 0.6836], ["Ga", 0.1247, 0.614, 0.9021], ["Sr", 0.4385, 0.7362, 0.8661], ["Ga", 0.4652, 0.8034, 0.6567], ["Ga", 0.8451, 0.0046, 0.9448], ["Ga", 0.4874, 0.4969, 0.706], ["Ga", 0.8126, 0.5968, 0.689], ["O", 0.7469, 0.4269, 0.9002], ["O", 0.1668, 0.1133, 0.7231], ["Ga", 0.6385, 0.8803, 0.8109], ["Ga", 0.9791, 0.0419, 0.7132], ["O", 0.3561, 0.6432, 0.6324], ["Sr", 0.4929, 0.1987, 0.927], ["Sr", 0.0229, 0.083, 0.8056], ["O", 0.8518, 0.7487, 0.6375], ["O", 0.7903, 0.0301, 0.792], ["O", 0.828, 0.7082, 0.7844], ["O", 0.7891, 0.2249, 0.6899], ["Ga", 0.1601, 0.1307, 0.9333], ["Ga", 0.3441, 0.3844, 0.8035], ["O", 0.1436, 0.4738, 0.9195], ["Ga", 0.1083, 0.6669, 0.6586], ["O", 0.3785, 0.0806, 0.7423], ["O", 0.4957, 0.4594, 0.6355], ["Sr", 0.3755, 0.8774, 0.7629]]}, "structure_after_r2scan": {"lattice_angstrom": [[9.567, 5.524, 0.0], [-9.567, 5.524, 0.0], [0.0, 0.0, 46.979]], "sites_fractional": [["Ga", 0.9994, 0.4995, 0.5991], ["Ga", 0.1673, 0.8343, 0.5959], ["Ga", 0.0042, 0.0032, 0.5973], ["Ga", 0.1683, 0.3336, 0.5953], ["Ga", 0.3376, 0.6653, 0.5946], ["Ga", 0.3392, 0.1691, 0.5976], ["Ga", 0.5049, 0.4957, 0.5961], ["Ga", 0.6649, 0.8319, 0.5976], ["Ga", 0.4976, 0.9963, 0.5967], ["Ga", 0.6673, 0.3285, 0.5954], ["Ga", 0.8355, 0.6785, 0.6004], ["Ga", 0.8349, 0.1679, 0.5973], ["N", 0.1668, 0.6647, 0.5843], ["N", 0.3336, 0.0005, 0.583], ["N", 0.172, 0.1686, 0.5833], ["N", 0.3373, 0.497, 0.5826], ["N", 0.5018, 0.8335, 0.5824], ["N", 0.5036, 0.3316, 0.5823], ["N", 0.6673, 0.6666, 0.584], ["N", 0.8345, 0.9999, 0.5845], ["N", 0.6672, 0.1606, 0.5829], ["N", 0.8347, 0.5058, 0.5857], ["N", 0.0015, 0.8362, 0.5834], ["N", 0.0016, 0.3364, 0.5834], ["Ga", 0.166, 0.6659, 0.5422], ["Ga", 0.3335, 0.0005, 0.5419], ["Ga", 0.1677, 0.1666, 0.542], ["Ga", 0.3341, 0.4992, 0.5414], ["Ga", 0.501, 0.8341, 0.5415], ["Ga", 0.5, 0.3328, 0.5414], ["Ga", 0.6673, 0.6668, 0.5424], ["Ga", 0.8334, 0.0, 0.5425], ["Ga", 0.6666, 0.1652, 0.5417], ["Ga", 0.834, 0.5021, 0.5431], ["Ga", 0.9995, 0.8335, 0.5421], ["Ga", 0.0, 0.3342, 0.542], ["N", 0.0, 0.5, 0.5283], ["N", 0.1667, 0.8333, 0.5283], ["N", 0.0, 0.0, 0.5283], ["N", 0.1667, 0.3333, 0.5283], ["N", 0.3333, 0.6667, 0.5283], ["N", 0.3333, 0.1667, 0.5283], ["N", 0.5, 0.5, 0.5283], ["N", 0.6667, 0.8333, 0.5283], ["N", 0.5, 0.0, 0.5283], ["N", 0.6667, 0.3333, 0.5283], ["N", 0.8333, 0.6667, 0.5283], ["N", 0.8333, 0.1667, 0.5283], ["Ga", 0.0, 0.5, 0.4867], ["Ga", 0.1667, 0.8333, 0.4867], ["Ga", 0.0, 0.0, 0.4867], ["Ga", 0.1667, 0.3333, 0.4867], ["Ga", 0.3333, 0.6667, 0.4867], ["Ga", 0.3333, 0.1667, 0.4867], ["Ga", 0.5, 0.5, 0.4867], ["Ga", 0.6667, 0.8333, 0.4867], ["Ga", 0.5, 0.0, 0.4867], ["Ga", 0.6667, 0.3333, 0.4867], ["Ga", 0.8333, 0.6667, 0.4867], ["Ga", 0.8333, 0.1667, 0.4867], ["N", 0.1667, 0.6667, 0.473], ["N", 0.3333, 1.0, 0.473], ["N", 0.1667, 0.1667, 0.473], ["N", 0.3333, 0.5, 0.473], ["N", 0.5, 0.8333, 0.473], ["N", 0.5, 0.3333, 0.473], ["N", 0.6667, 0.6667, 0.473], ["N", 0.8333, 1.0, 0.473], ["N", 0.6667, 0.1667, 0.473], ["N", 0.8333, 0.5, 0.473], ["N", 0.0, 0.8333, 0.473], ["N", 1.0, 0.3333, 0.473], ["Ga", 0.1667, 0.6667, 0.4314], ["Ga", 0.3333, 1.0, 0.4314], ["Ga", 0.1667, 0.1667, 0.4314], ["Ga", 0.3333, 0.5, 0.4314], ["Ga", 0.5, 0.8333, 0.4314], ["Ga", 0.5, 0.3333, 0.4314], ["Ga", 0.6667, 0.6667, 0.4314], ["Ga", 0.8333, 1.0, 0.4314], ["Ga", 0.6667, 0.1667, 0.4314], ["Ga", 0.8333, 0.5, 0.4314], ["Ga", 0.0, 0.8333, 0.4314], ["Ga", 1.0, 0.3333, 0.4314], ["N", 0.0, 0.5, 0.4178], ["N", 0.1667, 0.8333, 0.4178], ["N", 0.0, 0.0, 0.4178], ["N", 0.1667, 0.3333, 0.4178], ["N", 0.3333, 0.6667, 0.4178], ["N", 0.3333, 0.1667, 0.4178], ["N", 0.5, 0.5, 0.4178], ["N", 0.6667, 0.8333, 0.4178], ["N", 0.5, 0.0, 0.4178], ["N", 0.6667, 0.3333, 0.4178], ["N", 0.8333, 0.6667, 0.4178], ["N", 0.8333, 0.1667, 0.4178], ["Ga", 0.0, 0.5, 0.3761], ["Ga", 0.1667, 0.8333, 0.3761], ["Ga", 0.0, 0.0, 0.3761], ["Ga", 0.1667, 0.3333, 0.3761], ["Ga", 0.3333, 0.6667, 0.3761], ["Ga", 0.3333, 0.1667, 0.3761], ["Ga", 0.5, 0.5, 0.3761], ["Ga", 0.6667, 0.8333, 0.3761], ["Ga", 0.5, 0.0, 0.3761], ["Ga", 0.6667, 0.3333, 0.3761], ["Ga", 0.8333, 0.6667, 0.3761], ["Ga", 0.8333, 0.1667, 0.3761], ["N", 0.1667, 0.6667, 0.3625], ["N", 0.3333, 1.0, 0.3625], ["N", 0.1667, 0.1667, 0.3625], ["N", 0.3333, 0.5, 0.3625], ["N", 0.5, 0.8333, 0.3625], ["N", 0.5, 0.3333, 0.3625], ["N", 0.6667, 0.6667, 0.3625], ["N", 0.8333, 1.0, 0.3625], ["N", 0.6667, 0.1667, 0.3625], ["N", 0.8333, 0.5, 0.3625], ["N", 0.0, 0.8333, 0.3625], ["N", 1.0, 0.3333, 0.3625], ["H", 0.3333, 1.0, 0.3408], ["H", 0.1667, 0.1667, 0.3408], ["H", 0.3333, 0.5, 0.3408], ["H", 0.5, 0.8333, 0.3408], ["H", 0.6667, 0.6667, 0.3408], ["H", 0.6667, 0.1667, 0.3408], ["H", 0.8333, 0.5, 0.3408], ["H", 0.0, 0.8333, 0.3408], ["H", 1.0, 0.3333, 0.3408], ["Ga", 0.9934, 0.4945, 0.9999], ["Ga", 0.1676, 0.834, 0.0016], ["Ga", 0.9991, 0.0015, 0.0014], ["Ga", 0.1682, 0.3361, 0.0028], ["Ga", 0.3323, 0.6679, 0.0028], ["Ga", 0.3245, 0.1626, 0.9978], ["Ga", 0.4977, 0.5, 0.0005], ["Ga", 0.6651, 0.8317, 0.0002], ["Ga", 0.4981, 0.0019, 0.9975], ["Ga", 0.6659, 0.3384, 0.9977], ["Ga", 0.8365, 0.6675, 0.0014], ["Ga", 0.8318, 0.1669, 0.0007], ["N", 0.161, 0.6627, 0.0139], ["N", 0.3339, 0.0018, 0.0135], ["N", 0.1648, 0.1675, 0.0143], ["N", 0.3342, 0.5028, 0.0153], ["N", 0.5014, 0.8374, 0.0134], ["N", 0.4948, 0.3304, 0.0121], ["N", 0.6676, 0.6665, 0.0135], ["N", 0.8298, 0.9986, 0.014], ["N", 0.6641, 0.1689, 0.0118], ["N", 0.8309, 0.4986, 0.0143], ["N", 0.0018, 0.836, 0.0143], ["N", 0.9982, 0.3322, 0.0145], ["Ga", 0.165, 0.6656, 0.0554], ["Ga", 0.3343, 0.0011, 0.0548], ["Ga", 0.1672, 0.1666, 0.0555], ["Ga", 0.3339, 0.5004, 0.0561], ["Ga", 0.501, 0.8352, 0.0551], ["Ga", 0.4992, 0.3323, 0.0542], ["Ga", 0.6668, 0.6667, 0.0552], ["Ga", 0.8328, 0.9999, 0.0554], ["Ga", 0.6656, 0.1671, 0.0542], ["Ga", 0.8327, 0.4991, 0.0553], ["Ga", 0.0004, 0.8337, 0.0556], ["Ga", 0.9996, 0.3333, 0.0556], ["N", 0.0, 0.5, 0.0689], ["N", 0.1667, 0.8333, 0.0689], ["N", 0.0, 0.0, 0.0689], ["N", 0.1667, 0.3333, 0.0689], ["N", 0.3333, 0.6667, 0.0689], ["N", 0.3333, 0.1667, 0.0689], ["N", 0.5, 0.5, 0.0689], ["N", 0.6667, 0.8333, 0.0689], ["N", 0.5, 0.0, 0.0689], ["N", 0.6667, 0.3333, 0.0689], ["N", 0.8333, 0.6667, 0.0689], ["N", 0.8333, 0.1667, 0.0689], ["Ga", 0.0, 0.5, 0.1106], ["Ga", 0.1667, 0.8333, 0.1106], ["Ga", 0.0, 0.0, 0.1106], ["Ga", 0.1667, 0.3333, 0.1106], ["Ga", 0.3333, 0.6667, 0.1106], ["Ga", 0.3333, 0.1667, 0.1106], ["Ga", 0.5, 0.5, 0.1106], ["Ga", 0.6667, 0.8333, 0.1106], ["Ga", 0.5, 0.0, 0.1106], ["Ga", 0.6667, 0.3333, 0.1106], ["Ga", 0.8333, 0.6667, 0.1106], ["Ga", 0.8333, 0.1667, 0.1106], ["N", 0.1667, 0.6667, 0.1242], ["N", 0.3333, 1.0, 0.1242], ["N", 0.1667, 0.1667, 0.1242], ["N", 0.3333, 0.5, 0.1242], ["N", 0.5, 0.8333, 0.1242], ["N", 0.5, 0.3333, 0.1242], ["N", 0.6667, 0.6667, 0.1242], ["N", 0.8333, 1.0, 0.1242], ["N", 0.6667, 0.1667, 0.1242], ["N", 0.8333, 0.5, 0.1242], ["N", 0.0, 0.8333, 0.1242], ["N", 1.0, 0.3333, 0.1242], ["Ga", 0.1667, 0.6667, 0.1659], ["Ga", 0.3333, 1.0, 0.1659], ["Ga", 0.1667, 0.1667, 0.1659], ["Ga", 0.3333, 0.5, 0.1659], ["Ga", 0.5, 0.8333, 0.1659], ["Ga", 0.5, 0.3333, 0.1659], ["Ga", 0.6667, 0.6667, 0.1659], ["Ga", 0.8333, 1.0, 0.1659], ["Ga", 0.6667, 0.1667, 0.1659], ["Ga", 0.8333, 0.5, 0.1659], ["Ga", 0.0, 0.8333, 0.1659], ["Ga", 1.0, 0.3333, 0.1659], ["N", 0.0, 0.5, 0.1795], ["N", 0.1667, 0.8333, 0.1795], ["N", 0.0, 0.0, 0.1795], ["N", 0.1667, 0.3333, 0.1795], ["N", 0.3333, 0.6667, 0.1795], ["N", 0.3333, 0.1667, 0.1795], ["N", 0.5, 0.5, 0.1795], ["N", 0.6667, 0.8333, 0.1795], ["N", 0.5, 0.0, 0.1795], ["N", 0.6667, 0.3333, 0.1795], ["N", 0.8333, 0.6667, 0.1795], ["N", 0.8333, 0.1667, 0.1795], ["Ga", 0.0, 0.5, 0.2211], ["Ga", 0.1667, 0.8333, 0.2211], ["Ga", 0.0, 0.0, 0.2211], ["Ga", 0.1667, 0.3333, 0.2211], ["Ga", 0.3333, 0.6667, 0.2211], ["Ga", 0.3333, 0.1667, 0.2211], ["Ga", 0.5, 0.5, 0.2211], ["Ga", 0.6667, 0.8333, 0.2211], ["Ga", 0.5, 0.0, 0.2211], ["Ga", 0.6667, 0.3333, 0.2211], ["Ga", 0.8333, 0.6667, 0.2211], ["Ga", 0.8333, 0.1667, 0.2211], ["N", 0.1667, 0.6667, 0.2348], ["N", 0.3333, 1.0, 0.2348], ["N", 0.1667, 0.1667, 0.2348], ["N", 0.3333, 0.5, 0.2348], ["N", 0.5, 0.8333, 0.2348], ["N", 0.5, 0.3333, 0.2348], ["N", 0.6667, 0.6667, 0.2348], ["N", 0.8333, 1.0, 0.2348], ["N", 0.6667, 0.1667, 0.2348], ["N", 0.8333, 0.5, 0.2348], ["N", 0.0, 0.8333, 0.2348], ["N", 1.0, 0.3333, 0.2348], ["H", 0.3333, 1.0, 0.2565], ["H", 0.1667, 0.1667, 0.2565], ["H", 0.3333, 0.5, 0.2565], ["H", 0.5, 0.8333, 0.2565], ["H", 0.6667, 0.6667, 0.2565], ["H", 0.6667, 0.1667, 0.2565], ["H", 0.8333, 0.5, 0.2565], ["H", 0.0, 0.8333, 0.2565], ["H", 1.0, 0.3333, 0.2565], ["O", 0.0996, 0.7143, 0.758], ["O", 0.9859, 0.6406, 0.9194], ["O", 0.3345, 0.5353, 0.7883], ["O", 0.8442, 0.3326, 0.8421], ["O", 0.2721, 0.7323, 0.676], ["O", 0.9892, 0.7135, 0.6796], ["O", 0.2982, 0.771, 0.908], ["Ga", 0.3444, 0.4837, 0.648], ["Ga", 0.7403, 0.2917, 0.8736], ["O", 0.5535, 0.2147, 0.8575], ["Ga", 0.7417, 0.5736, 0.8805], ["O", 0.4774, 0.9936, 0.958], ["Ga", 0.0101, 0.3255, 0.9441], ["O", 0.5638, 0.9565, 0.8361], ["O", 0.0109, 0.2034, 0.6902], ["O", 0.8662, 0.2034, 0.6361], ["Ga", 0.1779, 0.5264, 0.8072], ["O", 0.0092, 0.1384, 0.8598], ["O", 0.4483, 0.6017, 0.9146], ["Ga", 0.4332, 0.6215, 0.7564], ["Ga", 0.2586, 0.602, 0.7036], ["Ga", 0.5349, 0.3274, 0.6572], ["Ga", 0.7334, 0.7929, 0.6634], ["Ga", 0.7002, 0.6259, 0.8167], ["O", 0.3746, 0.5507, 0.6839], ["Sr", 0.7831, 0.2594, 0.7893], ["O", 0.3193, 0.4388, 0.7328], ["Ga", 0.6145, 0.0638, 0.6993], ["O", 0.1288, 0.9597, 0.7875], ["O", 0.7856, 0.1956, 0.8984], ["O", 0.3768, 0.171, 0.6361], ["O", 0.2051, 0.995, 0.679], ["O", 0.6587, 0.6349, 0.6866], ["O", 0.9858, 0.4997, 0.6397], ["Ga", 0.932, 0.5232, 0.8341], ["Ga", 0.8315, 0.4963, 0.9404], ["Ga", 0.3063, 0.5235, 0.9437], ["Ga", 0.1825, 0.7682, 0.8429], ["Ga", 0.0285, 0.8884, 0.66], ["O", 0.065, 0.4996, 0.7081], ["O", 0.2836, 0.6996, 0.8236], ["O", 0.667, 0.3659, 0.9588], ["Ga", 0.9029, 0.1336, 0.8896], ["O", 0.0226, 0.1841, 0.9218], ["O", 0.8689, 0.3731, 0.7448], ["Ga", 0.3052, 0.0999, 0.777], ["Ga", 0.6096, 0.6676, 0.939], ["O", 0.7502, 0.5142, 0.839], ["Ga", 0.7159, 0.9579, 0.7552], ["O", 0.0605, 0.9365, 0.9152], ["O", 0.1769, 0.3598, 0.9638], ["O", 0.1744, 0.3398, 0.6355], ["O", 0.7238, 0.4273, 0.6742], ["Ga", 0.8867, 0.8497, 0.8963], ["Ga", 0.9782, 0.5586, 0.7386], ["Ga", 0.0238, 0.7698, 0.786], ["O", 0.0746, 0.6031, 0.8647], ["O", 0.3523, 0.6975, 0.7344], ["O", 0.9929, 0.9961, 0.962], ["O", 0.6425, 0.0532, 0.7383], ["Ga", 0.0217, 0.796, 0.9418], ["O", 0.3332, 0.6795, 0.9635], ["O", 0.2555, 0.2385, 0.7777], ["O", 0.5588, 0.8076, 0.7739], ["Ga", 0.7672, 0.708, 0.7468], ["O", 0.5776, 0.5989, 0.7412], ["Ga", 0.1748, 0.2993, 0.8537], ["O", 0.4471, 0.944, 0.6345], ["O", 0.2943, 0.144, 0.9593], ["O", 0.7433, 0.6776, 0.9152], ["Ga", 0.9352, 0.299, 0.7166], ["O", 0.652, 0.282, 0.633], ["Ga", 0.0128, 0.1858, 0.6521], ["O", 0.6845, 0.8361, 0.9598], ["O", 0.8419, 0.613, 0.7286], ["Ga", 0.3437, 0.0068, 0.655], ["Ga", 0.8094, 0.3302, 0.6563], ["Ga", 0.5152, 0.3504, 0.843], ["O", 0.9509, 0.4443, 0.9614], ["O", 0.8627, 0.7487, 0.8657], ["O", 0.2804, 0.4674, 0.8699], ["O", 0.022, 0.7194, 0.8228], ["O", 0.6393, 0.7418, 0.8301], ["O", 0.0004, 0.4866, 0.7997], ["Ga", 0.3891, 0.4326, 0.894], ["Ga", 0.3265, 0.1249, 0.707], ["O", 0.8503, 0.1603, 0.9615], ["Ga", 0.1848, 0.2676, 0.7432], ["O", 0.0288, 0.0388, 0.6361], ["O", 0.317, 0.2673, 0.8375], ["O", 0.4814, 0.5274, 0.9624], ["O", 0.634, 0.8243, 0.6364], ["Ga", 0.4572, 0.0435, 0.8359], ["O", 0.8323, 0.9003, 0.7394], ["O", 0.9903, 0.1998, 0.7434], ["O", 0.443, 0.0943, 0.7991], ["O", 0.1771, 0.8292, 0.9621], ["O", 0.3094, 0.2594, 0.9095], ["O", 0.145, 0.3448, 0.8171], ["O", 0.1541, 0.8345, 0.6354], ["O", 0.5329, 0.4507, 0.8088], ["O", 0.8656, 0.6658, 0.9629], ["Ga", 0.3325, 0.8289, 0.9447], ["O", 0.8018, 0.9519, 0.9061], ["O", 0.472, 0.0952, 0.6861], ["O", 0.5832, 0.8936, 0.6858], ["O", 0.5464, 0.4724, 0.8735], ["O", 0.3029, 0.9357, 0.8566], ["O", 0.4366, 0.3207, 0.6917], ["O", 0.8981, 0.9106, 0.6836], ["Ga", 0.122, 0.6146, 0.9026], ["Sr", 0.4397, 0.7325, 0.8663], ["Ga", 0.4633, 0.8087, 0.656], ["Ga", 0.842, 0.0031, 0.9452], ["Ga", 0.4799, 0.4953, 0.7072], ["Ga", 0.8058, 0.5981, 0.6896], ["O", 0.7451, 0.4249, 0.9003], ["O", 0.1588, 0.1134, 0.7231], ["Ga", 0.6297, 0.8791, 0.8107], ["Ga", 0.9721, 0.0434, 0.7132], ["O", 0.3569, 0.6449, 0.6328], ["Sr", 0.4926, 0.1974, 0.9269], ["Sr", 0.0133, 0.078, 0.8069], ["O", 0.848, 0.7511, 0.6371], ["O", 0.7829, 0.0302, 0.792], ["O", 0.8234, 0.7084, 0.7847], ["O", 0.7841, 0.2275, 0.6901], ["Ga", 0.1581, 0.1303, 0.9335], ["Ga", 0.3377, 0.3825, 0.8042], ["O", 0.1408, 0.4755, 0.9203], ["Ga", 0.1016, 0.6698, 0.6588], ["O", 0.3732, 0.0886, 0.7422], ["O", 0.4914, 0.4604, 0.6357], ["Sr", 0.3793, 0.8877, 0.76]]}, "definitions": "The barrier for holes is the channel's valence edge less the insulator's, and that for electrons is the insulator's conduction edge less the channel's. By our own rule, the glass's valence edge passes over one filled level for every 20 anions, which in oxides usually puts it 0.2 to 0.7 eV under the highest, and with nitrogen can put it further. Its conduction edge passes over up to as many empty levels that are spread over fewer than ten atoms.", "run_times": ["r²SCAN and HSE06 on the channel's crystal (4 atoms): 11 s on 16 vCPUs (Intel Xeon).", "melt, quench and vibrations of the glass with PET-MAD, 6 runs (120 atoms): 3,302 to 3,759 s each on 4 vCPUs (AMD EPYC).", "r²SCAN relaxation of the glass in the DFT code, 6 runs (120 atoms): 122 to 417 s each on 16 vCPUs (AMD EPYC, Intel Xeon).", "levels of the glass in the DFT code, once with HSE06 and twice with dielectric-dependent PBE0, 6 runs (120 atoms): 398 to 7,417 s each on 16 vCPUs (AMD EPYC, Intel Xeon).", "melt and quench of the insulator on the channel with PET-MAD, 10 runs (302 atoms): 1,007 to 2,652 s each on 16 vCPUs (AMD EPYC, Intel Xeon).", "r²SCAN relaxation of the stack in the DFT code, 10 runs (392 atoms): 296 to 719 s each on 16 vCPUs (AMD EPYC, Intel Xeon)."]}